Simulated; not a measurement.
{"property": "binding energies and charge levels of a defect pair", "host": "diamond", "formula": "C", "space_group": "Fd-3m", "defect": "Be on a site of C next to Be on a site of C", "symbol": "Be_C–Be_C", "method": "The defects' values and the gaps are calculated by DFT, and not measured. The main ones are the hybrid HSE06's, with r²SCAN's beside them where those were obtained. The program is the DFT code, a plane-wave PAW code, at 420 eV, with one mean-value k-point in each supercell. In every functional the cell is held at r²SCAN's lattice, and the host's sites and the distances between them are r²SCAN's. At each charge r²SCAN relaxed many starts in the small cell (sites, bonds made or broken, spins and random moves), and the best of those in the main cell. HSE06 then relaxed the best few at the charges that might be stable, with further starts where a carrier might settle on one atom. In the main cell the lowest states' energies add r²SCAN's change from that k-point to a 2×2×2 mesh. Charged cells have Kumagai and Oba's correction (Phys. Rev. B 89, 195205), by our own code, with the static permittivity. Band edges are the perfect crystal's in the same functional, a hybrid's from a coarse mesh plus r²SCAN's change to a fine one, and they aren't shifted to the measured gap. As a check of the size, r²SCAN's lowest structures were relaxed again in the large cell. There is no spin–orbit coupling, dispersion term or vibrational energy. Each run's spin is collinear and fixed. Open shells with no net spin were tried only on dangling bonds in a covalent crystal, or where some moments had turned over by themselves. Holes on separate anions were mostly tried only with parallel spins, so their net spin is undecided.", "known_error": "Against 60 measured levels of pairs, most of them in Si and none a deep one in an oxide, this method's HSE06 missed by 0.09 eV on average and by at most 0.42, so close levels or spins may be in the wrong order, and 14 of the 60 came out metastable or at or beyond a band's edge. Against 18 measured binding energies HSE06 missed by 0.21 eV on average and by at most 0.74, nearly always binding too strongly. Other functionals' values weren't checked against measurements. Levels in wide-gap oxides and nitrides are probably less sure, since they move with the share of exact exchange. The large cell moved about 95% of r²SCAN's levels and bindings by 0.09 eV or less, though it tends to move a layered host's further. Searching 61 defects again, with three times the random moves, found a lower state in HSE06 for 5 of them, by 0.2 to 0.5 eV, and at 7 of 183 stable charges.", "definitions": "The two parts are nearest neighbours of their kinds of site, and an interstitial lies beside its partner or on an atom beside it. A binding energy is the separate parts' energy less the pair's, so it's positive where they attract. At a fixed charge the parts share it in the cheapest way that their counted states allow, which may leave a hole (h⁺) or an electron (e⁻) to the crystal. At a given Fermi level each has its own stable charge, and electrons come and go at that level. A neutral defect is the lowest of its neutral state and its charged ones with their carriers given to the crystal, at the band's edge or self-trapped. Each charge has the lowest sites, shape and spin that were found for it, so a level may join states on unlike sites. Levels are thermodynamic. Stable charges, structures and unlabelled values are HSE06's. A level at or just beyond an edge is of a localised state, and may lie inside the real gap, above all where HSE06's is too narrow. Another functional's values are for the same charges, from its own valence band, and may lie outside its own gap. They're left out where no such state was obtained in it, or its lowest isn't counted. A state isn't counted if a carrier has over 30% of its weight spread on the far half of the atoms, so shallow, hydrogen-like levels are missing, and such a donor or acceptor shows as charged across the gap. Nor is one in which the host breaks down at an extreme charge, by joining its anions with more holes than the parts bring or by further atoms leaving their sites, though most that have a milder charge's shape do count, as do most pairs with v_O at +2. Such states weren't searched in full. A state's energy is its cell's less the perfect cell's, with its electrons exchanged at the valence band's top and no reservoir for its atoms. Its nearest atoms are in Å from its middle. An atom's moment is the spin in its share of the cell, which can be a neighbour's dangling bond's. A small v is a vacancy.", "notes_with_values_in_HSE06_unless_they_name_another_method": ["Some of these results are doubtful; see the notes after them."], "band_gap_eV": {"HSE06": 5.3, "r2SCAN": 4.36}, "binding_energies": {"at_fixed_charge": [{"reaction": "Be_C(0) + Be_C(+1) → Be_C–Be_C(+1)", "binding_eV": {"HSE06": 3.22, "r2SCAN": 2.83, "r2SCAN_in_the_large_cell": 2.79}}, {"reaction": "Be_C(0) + Be_C(0) → Be_C–Be_C(0)", "binding_eV": {"HSE06": 3.12, "r2SCAN": 2.73, "r2SCAN_in_the_large_cell": 2.73}}, {"reaction": "Be_C(-1) + Be_C(0) → Be_C–Be_C(-1)", "binding_eV": {"HSE06": 2.98, "r2SCAN": 2.64, "r2SCAN_in_the_large_cell": 2.65}}, {"reaction": "Be_C(-1) + Be_C(-1) → Be_C–Be_C(-2)", "binding_eV": {"HSE06": 2.33, "r2SCAN": 1.95, "r2SCAN_in_the_large_cell": 1.93}}], "by_fermi_level_in_HSE06": [{"fermi_level": "the valence band's top", "reaction": "Be_C(+1) + Be_C(+1) + e⁻ → Be_C–Be_C(+1)", "binding_eV": {"HSE06": 3.13}}, {"fermi_level": "mid-gap", "reaction": "Be_C(-2) + Be_C(-2) → Be_C–Be_C(-2) + 2 e⁻", "binding_eV": {"HSE06": 1.5}}, {"fermi_level": "the conduction band's bottom", "reaction": "Be_C(-2) + Be_C(-2) → Be_C–Be_C(-2) + 2 e⁻", "binding_eV": {"HSE06": -3.81}}], "between_neutral_defects_in_HSE06": {"binding_eV": {"HSE06": 3.12}, "with_their_carriers_in_the_crystal": []}}, "stable_charges_in_HSE06": [1, 0, -1, -2], "charge_transition_levels": [{"transition": "(+1/0)", "above_valence_band_eV": {"HSE06": 0.19, "r2SCAN": -0.03, "r2SCAN_in_the_large_cell": 0.02}, "below_conduction_band_in_HSE06_eV": 5.12}, {"transition": "(0/-1)", "above_valence_band_eV": {"HSE06": 1.22, "r2SCAN": 0.81, "r2SCAN_in_the_large_cell": 0.81}, "below_conduction_band_in_HSE06_eV": 4.09}, {"transition": "(-1/-2)", "above_valence_band_eV": {"HSE06": 1.72, "r2SCAN": 1.41, "r2SCAN_in_the_large_cell": 1.44}, "below_conduction_band_in_HSE06_eV": 3.59}], "parts_alone": {"Be_C": {"stable_charges_in_HSE06": [1, 0, -1, -2], "charge_transition_levels": [{"transition": "(+1/0)", "above_valence_band_eV": {"HSE06": 0.09, "r2SCAN": -0.14, "r2SCAN_in_the_large_cell": -0.05}, "below_conduction_band_in_HSE06_eV": 5.21}, {"transition": "(0/-1)", "above_valence_band_eV": {"HSE06": 1.07, "r2SCAN": 0.73, "r2SCAN_in_the_large_cell": 0.73}, "below_conduction_band_in_HSE06_eV": 4.23}, {"transition": "(-1/-2)", "above_valence_band_eV": {"HSE06": 2.24, "r2SCAN": 1.82, "r2SCAN_in_the_large_cell": 1.84}, "below_conduction_band_in_HSE06_eV": 3.07}]}}, "states": [{"method": "HSE06, with r²SCAN's change to the finer mesh in its energy", "charge": 2, "stable_for_fermi_levels_eV": null, "net_spin_μB": 0, "structure": "One Be lies between the sites, with 9 C at 1.66 to 2.15 Å and 1 Be at 1.75 Å. One Be lies about midway between a 4-fold site of C and a 4-fold site of C, both empty, with 1 Be at 1.75 Å and 6 C at 1.97 to 2.07 Å. Those two atoms are 1.75 Å apart.", "energy_eV": {"HSE06": 324.424}, "of_which_Kumagai_Oba_correction_eV": 0.962}, {"method": "HSE06, with r²SCAN's change to the finer mesh in its energy", "charge": 1, "stable_for_fermi_levels_eV": [0.0, 0.19], "net_spin_μB": 1, "structure": "One Be lies 0.58 Å from a 4-fold site of C, with 1 Be at 1.80 Å and 6 C at 1.87 to 2.18 Å. One Be lies 0.83 Å from a 4-fold site of C, with 6 C at 1.61 to 1.92 Å and 1 Be at 1.80 Å. Those two atoms are 1.80 Å apart. Its largest moments, in μB, are 0.39 on C, 0.12 on C and 0.11 on C.", "energy_eV": {"HSE06": 324.194}, "of_which_Kumagai_Oba_correction_eV": 0.209, "nearest_atoms": ["Be 0.53 -0.53 0.49", "Be -0.53 0.53 -0.49", "C -0.97 0.97 0.99", "C -0.95 -0.98 -0.94", "C 0.98 0.95 -0.94", "C 1.78 -1.79 -0.11", "C -1.84 1.84 0.01", "C -1.83 0.02 -1.81", "C -0.02 1.83 -1.81", "C 1.77 0.12 1.82", "C -0.12 -1.77 1.82"]}, {"method": "HSE06, with r²SCAN's change to the finer mesh in its energy", "charge": 0, "stable_for_fermi_levels_eV": [0.19, 1.22], "net_spin_μB": 2, "structure": "One Be lies 0.69 Å from a 4-fold site of C, with 6 C at 1.60 to 2.01 Å and 1 Be at 1.84 Å. One Be lies 0.39 Å from a 4-fold site of C, with 6 C at 1.80 to 2.28 Å and 1 Be at 1.84 Å. Those two atoms are 1.84 Å apart. Its largest moments, in μB, are 0.34 on C, 0.32 on C, 0.32 on C and 0.16 on Be.", "energy_eV": {"HSE06": 324.382}, "of_which_Kumagai_Oba_correction_eV": 0, "nearest_atoms": ["Be -0.53 0.53 -0.54", "Be 0.53 -0.53 0.54", "C -1.06 -0.89 -1.06", "C 0.89 1.06 -1.06", "C -1.05 1.05 0.88", "C -0.21 -1.70 1.69", "C 1.70 0.21 1.69", "C 1.70 -1.70 -0.22", "C -1.92 0.10 -1.93", "C -0.10 1.92 -1.93", "C -1.92 1.92 -0.11"], "next_state_found": {"method": "HSE06, with r²SCAN's change to the finer mesh in its energy", "higher_by_eV": {"HSE06": 0.33}, "net_spin_μB": 0, "structure": "One Be lies 0.31 Å from a 4-fold site of C, with 3 C at 1.64 to 1.88 Å and 1 Be at 1.89 Å. One Be lies 0.61 Å from a 4-fold site of C, with 4 C at 1.57 to 2.06 Å and 1 Be at 1.89 Å. Those two atoms are 1.89 Å apart."}}, {"method": "HSE06, with r²SCAN's change to the finer mesh in its energy", "charge": -1, "stable_for_fermi_levels_eV": [1.22, 1.72], "net_spin_μB": 1, "structure": "One Be lies on a 4-fold site of C, with 3 C at 1.62 to 1.71 Å and 1 Be at 1.94 Å. One Be lies 0.47 Å from a 4-fold site of C, with 3 C at 1.58 to 1.60 Å and 1 Be at 1.94 Å. Those two atoms are 1.94 Å apart. Its largest moments, in μB, are 0.23 on C and 0.20 on C.", "energy_eV": {"HSE06": 325.601}, "of_which_Kumagai_Oba_correction_eV": 0.36, "nearest_atoms": ["Be 0.58 -0.57 0.52", "Be -0.58 0.57 -0.52", "C -1.25 1.24 0.74", "C -1.23 -0.72 -1.21", "C 0.71 1.22 -1.21", "C 1.53 -1.54 -0.37", "C 1.51 0.38 1.58", "C -0.39 -1.52 1.58"]}, {"method": "HSE06, with r²SCAN's change to the finer mesh in its energy", "charge": -2, "stable_for_fermi_levels_eV": [1.72, 5.3], "net_spin_μB": 0, "structure": "One Be lies on a 4-fold site of C, with 3 C at 1.61 Å and 1 Be at 2.00 Å. One Be lies on a 4-fold site of C, with 3 C at 1.60 Å and 1 Be at 2.00 Å. Those two atoms are 2.00 Å apart.", "energy_eV": {"HSE06": 327.319}, "of_which_Kumagai_Oba_correction_eV": 1.3, "nearest_atoms": ["Be -0.58 -0.58 -0.58", "Be 0.58 0.58 0.58", "C 1.38 1.38 -0.55", "C 1.38 -0.55 1.38", "C -0.55 1.38 1.38", "C -1.39 -1.39 0.55", "C -1.39 0.55 -1.39", "C 0.55 -1.39 -1.39"]}, {"method": "HSE06, with r²SCAN's change to the finer mesh in its energy", "charge": -3, "stable_for_fermi_levels_eV": null, "net_spin_μB": 1, "structure": "One Be lies on a 4-fold site of C, with 3 C at 1.62 Å and 1 Be at 1.80 Å. One Be lies on a 4-fold site of C, with 3 C at 1.62 Å and 1 Be at 1.80 Å. Those two atoms are 1.80 Å apart. Its largest moments, in μB, are 0.34 on Be and 0.34 on Be.", "energy_eV": {"HSE06": 333.47}, "of_which_Kumagai_Oba_correction_eV": 2.88}], "search": {"charges_tried": [-6, -5, -4, -3, -2, -1, 0, 1, 2, 3, 4], "r2SCAN_relaxations_in_the_small_cell": 413, "r2SCAN_relaxations_in_the_main_cell": 33, "HSE06_relaxations": 16}, "host_crystal": {"lattice": "relaxed in r²SCAN", "primitive_cell_Å": ["0.0000 1.7800 -1.7800", "-1.7800 -1.7800 0.0000", "0.0000 1.7800 1.7800"], "atoms_Å": ["C -1.3350 0.4450 -1.3350", "C -0.4450 1.3350 1.3350"], "static_permittivity_in_r2SCAN_xx_yy_zz": [5.8, 5.8, 5.8], "supercells": {"small": {"atoms": 96, "nearest_image_Å": 8.7}, "main": {"atoms": 216, "nearest_image_Å": 10.7, "matrix": [[-3, 0, 3], [-3, 0, -3], [-3, -6, -3]], "k_point": [0.23, -0.23, -0.25]}, "large": {"atoms": 512, "nearest_image_Å": 14.2}}}, "notes_on_the_results": {"notes_with_values_in_HSE06_unless_they_name_another_method": ["Be_C(0) has another spin within 0.1 eV, so its spin is undecided."]}, "run_times": ["search of many r²SCAN relaxations, four at a time, in the small cell, 13 runs (96 atoms): 222 to 641 s each on 16 vCPUs (AMD EPYC).", "r²SCAN relaxation, in the main cell, 37 runs: 28 to 192 s each on 8 vCPUs (AMD EPYC, Intel Xeon).", "HSE06 band edges, in the primitive cell (2 atoms): 8 s on 32 vCPUs (AMD EPYC).", "r²SCAN band edges, in the primitive cell, 2 runs (2 atoms): 6 to 27 s each on 32 vCPUs (AMD EPYC).", "HSE06 relaxation, in the main cell, 17 runs: 4 to 15 s each on one H100.", "r²SCAN single point, in the main cell on 2×2×2 k-points, 21 runs: 36 to 148 s each on 16 vCPUs (AMD EPYC, Intel Xeon).", "r²SCAN single point, in the main cell, 7 runs: 26 to 54 s each on 8 vCPUs (AMD EPYC).", "r²SCAN relaxation, in the large cell: 44 s on 32 vCPUs (AMD EPYC).", "r²SCAN relaxation, in the large cell, 4 runs: 5 to 10 s each on one H100."]}